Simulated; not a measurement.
{"formula": "NiPd3Si4", "space_group": "P2_1/m", "property": "dilute substitutional solute", "of": {"solute": "As"}, "method": {"name": "r²SCAN supercell, relaxed in a fixed cell and corrected for its strain", "program": "dft", "known_error": "In pure non-magnetic metals, plain r²SCAN missed 22 measured heats of solution by 0.13 eV on average and up to 0.5, 32 changes of volume by 0.6 Å³ and up to 3.8, with transition metals' the worst, and 18 bindings with a vacancy by 0.07 eV and up to 0.2, and all three heats at saturation were 0.3 to 0.7 eV too high; no compound was checked."}, "notes": ["One atom of As took the place of one of Si or Ni or Pd in a supercell of 96 atoms that repeats every 10.9 Å, and the atoms were relaxed in the fixed cell. Each of eight unlike sites was calculated.", "No site between the atoms was calculated. Each relaxation kept its starting symmetry, so a lower form with less would have been missed. Zero-point motion and the entropy of vibrations are left out.", "An element's sites are numbered in the order in which the structure lists them."], "values": {"replaces": "Si", "site": ["Si", "2e", 0.1565, 0.25, 0.9619], "heat_of_solution_from_its_element_eV": 0.61, "chemical_potential_of_the_replaced_atom_for_that_heat_from_its_element_eV": 0.0, "heat_of_solution_at_saturation_eV": 0.85, "change_of_volume_Å3_per_solute_atom": 3.5}, "structure": {"cell": {"a": 5.471, "b": 3.431, "c": 12.009, "beta": 90.19}, "sites": [["Ni", "2e", 0.0029, 0.25, 0.1501], ["Pd", "2e", 0.0065, 0.25, 0.6601], ["Pd", "2e", 0.501, 0.25, 0.0936], ["Pd", "2e", 0.5048, 0.25, 0.5995], ["Si", "2e", 0.1565, 0.25, 0.9619], ["Si", "2e", 0.1767, 0.25, 0.463], ["Si", "2e", 0.6821, 0.25, 0.2787], ["Si", "2e", 0.6971, 0.25, 0.7975]], "relaxed_in": "r²SCAN", "starting_structure": "an ordered model of a disordered alloy, made by putting other elements into a structure from the Materials Project or the Crystallography Open Database and relaxing it with the learned potential PET-OMat"}, "ground_state": {"method": "r²SCAN", "program": "dft", "energy_above_hull_meV_per_atom": 37, "magnetic_order": "none"}, "notes_on_the_results": {"notes": ["Its heat of solution on Si1 is 0.61 eV, counted from black As (space group Cmce, not its usual form). That is for the growth of the host that favours the solute most, with a chemical potential, counted from the element at 0 K, of 0.00 eV for Si, in equilibrium with solid NiSi₂ from the Materials Project and solid Pd₂Si from the Materials Project. It would be 0.63 eV on Si3, 0.68 eV on Si2, 0.69 eV on Si4, 2.04 eV on Ni, 2.15 eV on Pd1, 2.21 eV on Pd3 and 2.49 eV on Pd2, in the growth that favours each. At saturation the heat on Si1 is 0.85 eV, with chemical potentials, counted from the elements at 0 K, of −0.25 eV for As and 0.00 eV for Si, in equilibrium with solid NiSi₂ from the Materials Project, solid Pd₂Si from the Materials Project and solid SiAs (structure by analogy). That heat depends on how stable solid SiAs really is, for which only a predicted structure was used. The higher that is, the less dissolves. The host lies 37 meV per atom above its competing phases, which set the chemical potentials. Its own atoms' are on average that much higher, and one element's may be several times that, which would shift the heats.", "Relaxing moves the nearest atoms: 3 Ni by 0.05 Å outwards on average; 3 Pd by 0.05 Å outwards on average; 2 Si by 0.06 Å outwards on average. By the cell's stress and the host's bulk modulus, each atom of As would swell the crystal by 3.5 Å³, or 24% of a mean atom's volume. No moment was put on the solute."]}, "run_times": {"this_property": ["Choice of a supercell: 2 s on 16 vCPUs (AMD EPYC).", "r²SCAN single point, 19 runs: from 22 s (16 atoms, 648 k-points) to 7.1 min (96 atoms, 108 k-points) on 16 vCPUs, summing to 71 min.", "r²SCAN relaxation in a fixed cell, 16 runs (96 atoms, 12 k-points): from 68 s (4 steps) to 3.4 min (8 steps) on 16 vCPUs (AMD EPYC), summing to 29 min.", "Together these used 27 vCPU-hours.", "Its runs, timed or not, include those on the perfect crystal, but not any shared ones behind its elements' energies and its competing phases."]}}